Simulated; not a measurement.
{"formula": "RhIrPd", "space_group": "Pmmn", "property": "electric field gradients and quadrupole couplings", "method": {"name": "r²SCAN", "program": "our DFT code", "known_error": "These runs use's own PAW data, which differ from the ground state's."}, "notes": ["The gradients are for atoms at rest. Vzz is the tensor's principal value of largest size. A coupling is the size of eQVzz/h, for the isotope's tabulated quadrupole moment Q (Stone, IAEA, INDC(NDS)-0833, 2021).", "Spin–orbit coupling is left out, which can move the gradients at and beside Ir. In our tests it moved some heavy elements' by next to nothing, and Bi's in Bi₂Se₃ by over half."], "caution": "Some of these results are doubtful; see the notes after them.", "structure": {"origin_choice": 2, "cell": {"a": 2.718, "b": 3.84, "c": 8.191}, "sites": [["Rh", "2a", 0.25, 0.25, 0.2433], ["Ir", "2a", 0.25, 0.25, 0.9198], ["Pd", "2a", 0.25, 0.25, 0.5857]], "relaxed_in": "r²SCAN", "starting_structure": "a calculated one from the Alexandria database"}, "values": {"sites": {"Rh": {"Vzz_1e21_V_per_m2": -0.81, "asymmetry": 0.52}, "Ir": {"Vzz_1e21_V_per_m2": -1.63, "asymmetry": 0.0, "Vzz_axis": "along b", "isotope": "191Ir", "quadrupole_coupling_size_MHz": 32.1, "highest_NQR_line_MHz": 16.0}, "Pd": {"Vzz_1e21_V_per_m2": 1.75, "asymmetry": 0.42, "isotope": "105Pd", "quadrupole_coupling_size_MHz": 27.9, "highest_NQR_line_MHz": 8.11}}}, "ground_state": {"method": "r²SCAN", "program": "our DFT code", "energy_above_hull_meV_per_atom": 52, "magnetic_order": "none"}, "notes_on_the_results": {"notes": ["By Löwdin's projections in our DFT code, Ir's d orbitals hold 7.81 electrons, and dxy + dx²−y² − (dxz + dyz)/2 − dz² is 0.00, with z along the axis of Vzz. These counts move charge from anions to cations, so they compare only between sites with like neighbours, and to about 0.03 electron. A positive imbalance makes Vzz more positive, but uneven p orbitals, which aren't counted, often outweigh it.", "The gradient at Pd is what is left of large parts that cancel. In our repeats of gradients over 0.3 × 10²¹ V/m² that passed our other checks, our DFT code's and VASP's sizes differed by over a quarter at 3 of 36 sites of Pd.", "The gradient at Ir is less sure than the known error says.", "At Rh and Pd, a coarser mesh of k-points may change the gradient by up to a quarter, or by 0.04 × 10²¹ V/m² where it is small."]}, "run_times": {"this_property": ["Our DFT code, r²SCAN single point with electric field gradients (6 atoms, 4,410 k-points): 2.0 min on 4 vCPUs (Intel Xeon).", "Our DFT code, r²SCAN single point with electric field gradients on a coarser k-mesh as a check (6 atoms, 2,184 k-points): 45 s on 4 vCPUs (Intel Xeon).", "Our DFT code, r²SCAN single point (6 atoms, 1,050 k-points): 39 s on 4 vCPUs (Intel Xeon).", "Together these used 14 vCPU-minutes."]}}